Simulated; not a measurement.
{"material": "amorphous Si₀.₉Ca₀.₁O₁.₉ on 4H-SiC", "family": "amorphous insulators on GaN and silicon carbide", "design": {"channel": "4H-SiC", "host": "Si", "guest": "Ca", "share": 0.1, "nitrogen": 0}, "what": "one periodic stack of amorphous Si₀.₉Ca₀.₁O₁.₉ and 4H-SiC(0001), with two interfaces", "formula": "Ca4C120H24O84Si154", "method": "Quenched from the melt with the learned potential PET-MAD, and partly relaxed in r²SCAN with the channel's inner planes held. The barriers use this stack's line-up, HSE06 edges for the channel, and dielectric-dependent PBE0 edges for the vibrating glass. The channel is two mirrored halves, whose backs are capped with hydrogen and face each other across a gap.", "check_against_measurements": {"summary": "Barriers for holes were compared with 18 photoemission values from three groups, mostly of simple oxides on GaN. A change of insulator within one group's values was 0.63 eV off, against 1.03 eV for predicting no change, but among the metal oxides alone it was hardly better than predicting no change. Barriers for electrons failed the same check (1.6 eV off, no better than no change), and oxynitrides, the interface's own dipole and the other properties are unchecked.", "properties": {"barrier for holes": {"bar": "missed, with an error in a change of 0.63 eV, where 0.5 was allowed and predicting no change gives 1.03", "least_change_taken_as_resolved": "0.65 eV"}}, "failed": {"barrier for electrons": "an error in a change of 1.63 eV, against a bar of 0.50 and 1.60 for predicting no change"}}, "known_limit": "Against 12 measured cases on GaN and SiC, ten of this method's conduction edges were within about 0.8 eV, as often high as low. MgO's was about 3 eV too low, and that of an oxide of Al and Ti 1.5 eV too high. So a change in the barrier for electrons between insulators was no better than predicting none.", "caveats": ["By our own rule, a cell is partly crystallised if its cations' strongest Bragg peak is over half a perfect crystal's. Glassy ones have 0.15 to 0.4 of it, and some lie between.", "The hybrid's gaps of these glasses can miss those of real films by about 2 eV either way. Silica's is 9.9 eV against a measured 8.9 (Afanas'ev and Stesmans, 2000), and MgO's barriers on GaN are 2.3 eV for holes and 0.1 for electrons, against a measured 1.2 and 2.8 (Supardan and colleagues, 2019)."], "against_photoemission": "This very pair wasn't compared. In the check's SiO₂ on 4H-SiC, the insulator's conduction edge over the channel's valence edge is 0.13 eV above one group's measured value, and the barrier for holes is 0.88 eV above one group's measured value. This design may miss by another amount.", "quench_ps": 13.8, "partly_crystallised": false, "strongest_bragg_peak_of_the_cations": 0.248, "barriers_ev": {"electrons": 1.729, "holes": 3.796}, "r2scan_gap_at_one_k_point_ev": 0.932, "largest_force_left_ev_angstrom": 0.127, "structure_from_learned_potential": {"lattice_angstrom": [[9.228, 5.328, 0.0], [-9.228, 5.328, 0.0], [0.0, 0.0, 47.389]], "sites_fractional": [["Si", 0.9985, 0.4981, 0.577], ["Si", 0.1633, 0.8339, 0.5782], ["Si", 0.9977, 0.0013, 0.5759], ["Si", 0.1639, 0.3345, 0.5772], ["Si", 0.332, 0.6696, 0.5814], ["Si", 0.3276, 0.1644, 0.5786], ["Si", 0.5031, 0.5074, 0.5788], ["Si", 0.6664, 0.8345, 0.5752], ["Si", 0.4983, 0.0001, 0.5794], ["Si", 0.6645, 0.336, 0.5799], ["Si", 0.8328, 0.6686, 0.5764], ["Si", 0.8325, 0.1679, 0.5758], ["C", 0.1649, 0.6681, 0.566], ["C", 0.3321, 0.0001, 0.5655], ["C", 0.166, 0.1687, 0.5643], ["C", 0.3335, 0.5025, 0.5664], ["C", 0.498, 0.8349, 0.5654], ["C", 0.4967, 0.3342, 0.567], ["C", 0.6665, 0.6671, 0.5629], ["C", 0.8325, 0.0019, 0.5636], ["C", 0.6637, 0.1686, 0.5658], ["C", 0.8312, 0.4997, 0.5654], ["C", 0.999, 0.8342, 0.5639], ["C", 0.9992, 0.3341, 0.5628], ["Si", 0.1668, 0.6671, 0.5257], ["Si", 0.3332, 0.9998, 0.5254], ["Si", 0.167, 0.1674, 0.5248], ["Si", 0.3336, 0.5009, 0.5259], ["Si", 0.4988, 0.8334, 0.5255], ["Si", 0.4992, 0.3334, 0.5259], ["Si", 0.6663, 0.6663, 0.5242], ["Si", 0.8334, 0.0004, 0.5243], ["Si", 0.6656, 0.1671, 0.5255], ["Si", 0.8327, 0.4995, 0.5252], ["Si", 0.9999, 0.8332, 0.5245], ["Si", 0.0002, 0.3336, 0.5242], ["C", 0.1667, 0.5, 0.512], ["C", 0.3333, 0.8333, 0.512], ["C", 0.1667, 1.0, 0.512], ["C", 0.3333, 0.3333, 0.512], ["C", 0.5, 0.6667, 0.512], ["C", 0.5, 0.1667, 0.512], ["C", 0.6667, 0.5, 0.512], ["C", 0.8333, 0.8333, 0.512], ["C", 0.6667, 1.0, 0.512], ["C", 0.8333, 0.3333, 0.512], ["C", 0.0, 0.6667, 0.512], ["C", 0.0, 0.1667, 0.512], ["Si", 0.1667, 0.5, 0.472], ["Si", 0.3333, 0.8333, 0.472], ["Si", 0.1667, 1.0, 0.472], ["Si", 0.3333, 0.3333, 0.472], ["Si", 0.5, 0.6667, 0.472], ["Si", 0.5, 0.1667, 0.472], ["Si", 0.6667, 0.5, 0.472], ["Si", 0.8333, 0.8333, 0.472], ["Si", 0.6667, 1.0, 0.472], ["Si", 0.8333, 0.3333, 0.472], ["Si", 0.0, 0.6667, 0.472], ["Si", 0.0, 0.1667, 0.472], ["C", 0.1667, 0.6667, 0.4587], ["C", 0.3333, 0.0, 0.4587], ["C", 0.1667, 0.1667, 0.4587], ["C", 0.3333, 0.5, 0.4587], ["C", 0.5, 0.8333, 0.4587], ["C", 0.5, 0.3333, 0.4587], ["C", 0.6667, 0.6667, 0.4587], ["C", 0.8333, 0.0, 0.4587], ["C", 0.6667, 0.1667, 0.4587], ["C", 0.8333, 0.5, 0.4587], ["C", 0.0, 0.8333, 0.4587], ["C", 0.0, 0.3333, 0.4587], ["Si", 0.1667, 0.6667, 0.4189], ["Si", 0.3333, 0.0, 0.4189], ["Si", 0.1667, 0.1667, 0.4189], ["Si", 0.3333, 0.5, 0.4189], ["Si", 0.5, 0.8333, 0.4189], ["Si", 0.5, 0.3333, 0.4189], ["Si", 0.6667, 0.6667, 0.4189], ["Si", 0.8333, 0.0, 0.4189], ["Si", 0.6667, 0.1667, 0.4189], ["Si", 0.8333, 0.5, 0.4189], ["Si", 0.0, 0.8333, 0.4189], ["Si", 0.0, 0.3333, 0.4189], ["C", 1.0, 0.5, 0.4057], ["C", 0.1667, 0.8333, 0.4057], ["C", 0.0, 0.0, 0.4057], ["C", 0.1667, 0.3333, 0.4057], ["C", 0.3333, 0.6667, 0.4057], ["C", 0.3333, 0.1667, 0.4057], ["C", 0.5, 0.5, 0.4057], ["C", 0.6667, 0.8333, 0.4057], ["C", 0.5, 1.0, 0.4057], ["C", 0.6667, 0.3333, 0.4057], ["C", 0.8333, 0.6667, 0.4057], ["C", 0.8333, 0.1667, 0.4057], ["Si", 1.0, 0.5, 0.3658], ["Si", 0.1667, 0.8333, 0.3658], ["Si", 0.0, 0.0, 0.3658], ["Si", 0.1667, 0.3333, 0.3658], ["Si", 0.3333, 0.6667, 0.3658], ["Si", 0.3333, 0.1667, 0.3658], ["Si", 0.5, 0.5, 0.3658], ["Si", 0.6667, 0.8333, 0.3658], ["Si", 0.5, 1.0, 0.3658], ["Si", 0.6667, 0.3333, 0.3658], ["Si", 0.8333, 0.6667, 0.3658], ["Si", 0.8333, 0.1667, 0.3658], ["C", 0.1667, 0.6667, 0.3524], ["C", 0.3333, 0.0, 0.3524], ["C", 0.1667, 0.1667, 0.3524], ["C", 0.3333, 0.5, 0.3524], ["C", 0.5, 0.8333, 0.3524], ["C", 0.5, 0.3333, 0.3524], ["C", 0.6667, 0.6667, 0.3524], ["C", 0.8333, 0.0, 0.3524], ["C", 0.6667, 0.1667, 0.3524], ["C", 0.8333, 0.5, 0.3524], ["C", 0.0, 0.8333, 0.3524], ["C", 0.0, 0.3333, 0.3524], ["H", 0.1667, 0.6667, 0.3299], ["H", 0.3333, 0.0, 0.3299], ["H", 0.1667, 0.1667, 0.3299], ["H", 0.3333, 0.5, 0.3299], ["H", 0.5, 0.8333, 0.3299], ["H", 0.5, 0.3333, 0.3299], ["H", 0.6667, 0.6667, 0.3299], ["H", 0.8333, 0.0, 0.3299], ["H", 0.6667, 0.1667, 0.3299], ["H", 0.8333, 0.5, 0.3299], ["H", 0.0, 0.8333, 0.3299], ["H", 0.0, 0.3333, 0.3299], ["Si", 0.0008, 0.5088, 0.9989], ["Si", 0.1729, 0.8389, 0.9984], ["Si", 0.9933, 0.9952, 0.9984], ["Si", 0.1663, 0.3404, 0.0009], ["Si", 0.3343, 0.6729, 0.9999], ["Si", 0.3317, 0.1776, 0.9979], ["Si", 0.5, 0.5064, 0.001], ["Si", 0.6659, 0.8364, 0.0004], ["Si", 0.5014, 0.0036, 0.9999], ["Si", 0.6618, 0.3367, 0.9989], ["Si", 0.8316, 0.6695, 0.9999], ["Si", 0.8409, 0.1714, 0.9974], ["C", 0.1673, 0.6712, 0.0133], ["C", 0.3353, 0.0098, 0.0121], ["C", 0.1616, 0.1673, 0.0119], ["C", 0.3332, 0.5056, 0.014], ["C", 0.5008, 0.8372, 0.0138], ["C", 0.4981, 0.3372, 0.0134], ["C", 0.6663, 0.67, 0.014], ["C", 0.8335, 0.004, 0.013], ["C", 0.671, 0.1718, 0.0109], ["C", 0.8307, 0.5017, 0.0123], ["C", 0.0029, 0.8346, 0.0124], ["C", 0.9998, 0.3397, 0.0124], ["Si", 0.1666, 0.6674, 0.0529], ["Si", 0.3334, 0.0022, 0.0524], ["Si", 0.1655, 0.1659, 0.0524], ["Si", 0.3334, 0.5014, 0.0534], ["Si", 0.5001, 0.8338, 0.0532], ["Si", 0.4995, 0.3335, 0.053], ["Si", 0.6665, 0.6671, 0.0533], ["Si", 0.8335, 0.0011, 0.0527], ["Si", 0.6678, 0.1675, 0.0521], ["Si", 0.8328, 0.5003, 0.0526], ["Si", 0.001, 0.8337, 0.0525], ["Si", 0.9997, 0.3343, 0.0527], ["C", 0.1667, 0.5, 0.0663], ["C", 0.3333, 0.8333, 0.0663], ["C", 0.1667, 1.0, 0.0663], ["C", 0.3333, 0.3333, 0.0663], ["C", 0.5, 0.6667, 0.0663], ["C", 0.5, 0.1667, 0.0663], ["C", 0.6667, 0.5, 0.0663], ["C", 0.8333, 0.8333, 0.0663], ["C", 0.6667, 1.0, 0.0663], ["C", 0.8333, 0.3333, 0.0663], ["C", 0.0, 0.6667, 0.0663], ["C", 0.0, 0.1667, 0.0663], ["Si", 0.1667, 0.5, 0.1063], ["Si", 0.3333, 0.8333, 0.1063], ["Si", 0.1667, 1.0, 0.1063], ["Si", 0.3333, 0.3333, 0.1063], ["Si", 0.5, 0.6667, 0.1063], ["Si", 0.5, 0.1667, 0.1063], ["Si", 0.6667, 0.5, 0.1063], ["Si", 0.8333, 0.8333, 0.1063], ["Si", 0.6667, 1.0, 0.1063], ["Si", 0.8333, 0.3333, 0.1063], ["Si", 0.0, 0.6667, 0.1063], ["Si", 0.0, 0.1667, 0.1063], ["C", 0.1667, 0.6667, 0.1196], ["C", 0.3333, 0.0, 0.1196], ["C", 0.1667, 0.1667, 0.1196], ["C", 0.3333, 0.5, 0.1196], ["C", 0.5, 0.8333, 0.1196], ["C", 0.5, 0.3333, 0.1196], ["C", 0.6667, 0.6667, 0.1196], ["C", 0.8333, 0.0, 0.1196], ["C", 0.6667, 0.1667, 0.1196], ["C", 0.8333, 0.5, 0.1196], ["C", 0.0, 0.8333, 0.1196], ["C", 0.0, 0.3333, 0.1196], ["Si", 0.1667, 0.6667, 0.1594], ["Si", 0.3333, 0.0, 0.1594], ["Si", 0.1667, 0.1667, 0.1594], ["Si", 0.3333, 0.5, 0.1594], ["Si", 0.5, 0.8333, 0.1594], ["Si", 0.5, 0.3333, 0.1594], ["Si", 0.6667, 0.6667, 0.1594], ["Si", 0.8333, 0.0, 0.1594], ["Si", 0.6667, 0.1667, 0.1594], ["Si", 0.8333, 0.5, 0.1594], ["Si", 0.0, 0.8333, 0.1594], ["Si", 0.0, 0.3333, 0.1594], ["C", 1.0, 0.5, 0.1726], ["C", 0.1667, 0.8333, 0.1726], ["C", 0.0, 0.0, 0.1726], ["C", 0.1667, 0.3333, 0.1726], ["C", 0.3333, 0.6667, 0.1726], ["C", 0.3333, 0.1667, 0.1726], ["C", 0.5, 0.5, 0.1726], ["C", 0.6667, 0.8333, 0.1726], ["C", 0.5, 1.0, 0.1726], ["C", 0.6667, 0.3333, 0.1726], ["C", 0.8333, 0.6667, 0.1726], ["C", 0.8333, 0.1667, 0.1726], ["Si", 1.0, 0.5, 0.2125], ["Si", 0.1667, 0.8333, 0.2125], ["Si", 0.0, 0.0, 0.2125], ["Si", 0.1667, 0.3333, 0.2125], ["Si", 0.3333, 0.6667, 0.2125], ["Si", 0.3333, 0.1667, 0.2125], ["Si", 0.5, 0.5, 0.2125], ["Si", 0.6667, 0.8333, 0.2125], ["Si", 0.5, 1.0, 0.2125], ["Si", 0.6667, 0.3333, 0.2125], ["Si", 0.8333, 0.6667, 0.2125], ["Si", 0.8333, 0.1667, 0.2125], ["C", 0.1667, 0.6667, 0.2258], ["C", 0.3333, 0.0, 0.2258], ["C", 0.1667, 0.1667, 0.2258], ["C", 0.3333, 0.5, 0.2258], ["C", 0.5, 0.8333, 0.2258], ["C", 0.5, 0.3333, 0.2258], ["C", 0.6667, 0.6667, 0.2258], ["C", 0.8333, 0.0, 0.2258], ["C", 0.6667, 0.1667, 0.2258], ["C", 0.8333, 0.5, 0.2258], ["C", 0.0, 0.8333, 0.2258], ["C", 0.0, 0.3333, 0.2258], ["H", 0.1667, 0.6667, 0.2484], ["H", 0.3333, 0.0, 0.2484], ["H", 0.1667, 0.1667, 0.2484], ["H", 0.3333, 0.5, 0.2484], ["H", 0.5, 0.8333, 0.2484], ["H", 0.5, 0.3333, 0.2484], ["H", 0.6667, 0.6667, 0.2484], ["H", 0.8333, 0.0, 0.2484], ["H", 0.6667, 0.1667, 0.2484], ["H", 0.8333, 0.5, 0.2484], ["H", 0.0, 0.8333, 0.2484], ["H", 0.0, 0.3333, 0.2484], ["Si", 0.7003, 0.1616, 0.8958], ["Si", 0.6161, 0.4645, 0.7772], ["O", 0.2103, 0.9621, 0.812], ["O", 0.6183, 0.9288, 0.6537], ["Si", 0.8109, 0.8173, 0.9511], ["Si", 0.9319, 0.42, 0.6755], ["O", 0.6414, 0.6082, 0.7594], ["O", 0.51, 0.3198, 0.7585], ["O", 0.5514, 0.3848, 0.9105], ["Si", 0.0861, 0.9967, 0.7999], ["O", 0.812, 0.1208, 0.909], ["Si", 0.3302, 0.3674, 0.9528], ["O", 0.8185, 0.913, 0.8456], ["O", 0.6085, 0.1865, 0.9193], ["O", 0.8112, 0.4701, 0.9232], ["O", 0.9821, 0.1763, 0.7521], ["O", 0.0587, 0.9335, 0.8922], ["O", 0.3389, 0.6942, 0.9656], ["Si", 0.1472, 0.996, 0.6248], ["O", 0.3309, 0.4067, 0.9197], ["Ca", 0.9811, 0.7248, 0.6742], ["O", 0.0653, 0.7425, 0.8512], ["O", 0.0397, 0.1521, 0.8685], ["O", 0.7994, 0.4486, 0.6634], ["O", 0.8839, 0.3301, 0.7055], ["O", 0.6606, 0.3463, 0.6144], ["O", 0.0624, 0.6681, 0.7963], ["O", 0.3295, 0.6768, 0.6146], ["O", 0.0107, 0.0008, 0.6103], ["Si", 0.3513, 0.8424, 0.9509], ["O", 0.1358, 0.3272, 0.6117], ["O", 0.6312, 0.2095, 0.8295], ["O", 0.9909, 0.4688, 0.6112], ["O", 0.2037, 0.2346, 0.6693], ["O", 0.6923, 0.481, 0.8509], ["Si", 0.1012, 0.0968, 0.8954], ["O", 0.3295, 0.2168, 0.9633], ["O", 0.5347, 0.4491, 0.8072], ["O", 0.062, 0.6547, 0.9115], ["O", 0.7792, 0.3116, 0.8761], ["Si", 0.9441, 0.2126, 0.9314], ["O", 0.8354, 0.1508, 0.8326], ["O", 0.5017, 0.3444, 0.6586], ["Si", 0.4, 0.3497, 0.896], ["O", 0.7584, 0.2234, 0.7542], ["O", 0.2961, 0.1372, 0.6133], ["Si", 0.3276, 0.9291, 0.7014], ["O", 0.8705, 0.1792, 0.963], ["O", 0.6542, 0.8254, 0.6992], ["O", 0.9608, 0.9609, 0.9646], ["O", 0.0045, 0.38, 0.9225], ["Si", 0.5559, 0.5007, 0.8406], ["Si", 0.5716, 0.8845, 0.7193], ["Ca", 0.3054, 0.655, 0.6613], ["O", 0.2045, 0.8437, 0.9644], ["O", 0.9563, 0.8302, 0.8057], ["Ca", 0.2226, 0.8571, 0.8895], ["O", 0.8482, 0.8839, 0.7455], ["O", 0.5386, 0.5436, 0.6131], ["O", 0.2801, 0.182, 0.8912], ["O", 0.3993, 0.3272, 0.7092], ["Si", 0.6858, 0.6905, 0.6234], ["O", 0.1591, 0.842, 0.7022], ["O", 0.6589, 0.0581, 0.712], ["Si", 0.4751, 0.2541, 0.7265], ["O", 0.3724, 0.8557, 0.9184], ["O", 0.7789, 0.4829, 0.7808], ["Si", 0.6958, 0.7799, 0.7625], ["O", 0.6825, 0.8272, 0.6092], ["O", 0.8885, 0.4419, 0.8276], ["O", 0.103, 0.9712, 0.6582], ["O", 0.0698, 0.5764, 0.6756], ["O", 0.821, 0.6736, 0.6112], ["O", 0.383, 0.9478, 0.6668], ["Si", 0.7302, 0.8897, 0.6692], ["Si", 0.9261, 0.5078, 0.7967], ["O", 0.8196, 0.6795, 0.9659], ["Si", 0.9394, 0.0841, 0.8419], ["Si", 0.0013, 0.0324, 0.7437], ["Si", 0.6408, 0.3338, 0.6486], ["O", 0.1844, 0.3562, 0.9664], ["O", 0.4967, 0.0049, 0.614], ["Si", 0.9814, 0.5159, 0.9308], ["O", 0.39, 0.515, 0.6713], ["O", 0.7902, 0.7936, 0.9186], ["Si", 0.7445, 0.361, 0.8468], ["O", 0.586, 0.6652, 0.8397], ["O", 0.7324, 0.7468, 0.6556], ["O", 0.4793, 0.4977, 0.9665], ["O", 0.9941, 0.4124, 0.7803], ["O", 0.49, 0.9847, 0.966], ["O", 0.0437, 0.1092, 0.814], ["O", 0.6779, 0.8307, 0.9662], ["Si", 0.5307, 0.0144, 0.6476], ["O", 0.6291, 0.181, 0.6568], ["O", 0.058, 0.1596, 0.9228], ["Si", 0.6589, 0.077, 0.8396], ["Si", 0.0769, 0.7905, 0.82], ["Si", 0.6493, 0.3455, 0.9311], ["Si", 0.0681, 0.0808, 0.6782], ["Si", 0.376, 0.3639, 0.6765], ["O", 0.8483, 0.1789, 0.6102], ["Si", 0.9153, 0.2658, 0.7643], ["O", 0.393, 0.0799, 0.72], ["O", 0.8976, 0.0235, 0.6698], ["O", 0.151, 0.8528, 0.613], ["Si", 0.9887, 0.3224, 0.623], ["O", 0.0636, 0.058, 0.712], ["O", 0.4314, 0.42, 0.864], ["Ca", 0.8847, 0.6976, 0.8924], ["O", 0.6362, 0.3031, 0.7138], ["O", 0.9662, 0.315, 0.6562], ["O", 0.1157, 0.0402, 0.7664], ["O", 0.6392, 0.3357, 0.9648], ["Si", 0.7284, 0.2257, 0.7199], ["O", 0.606, 0.0403, 0.872], ["O", 0.405, 0.8327, 0.7113], ["O", 0.582, 0.8261, 0.7498], ["Si", 0.6719, 0.8262, 0.8272], ["O", 0.7133, 0.8229, 0.7947], ["O", 0.5849, 0.9173, 0.825], ["O", 1.0, 0.5246, 0.965]]}, "structure_after_r2scan": {"lattice_angstrom": [[9.228, 5.328, 0.0], [-9.228, 5.328, 0.0], [0.0, 0.0, 47.389]], "sites_fractional": [["Si", 0.9988, 0.4948, 0.5777], ["Si", 0.1638, 0.8307, 0.5782], ["Si", 0.9981, 0.9988, 0.5762], ["Si", 0.1649, 0.3314, 0.5773], ["Si", 0.3329, 0.6659, 0.5817], ["Si", 0.3284, 0.1617, 0.5788], ["Si", 0.5031, 0.5035, 0.5789], ["Si", 0.667, 0.8314, 0.5756], ["Si", 0.4995, 0.9964, 0.5795], ["Si", 0.6651, 0.3323, 0.5802], ["Si", 0.8342, 0.6655, 0.5763], ["Si", 0.8319, 0.1643, 0.5758], ["C", 0.1653, 0.6649, 0.5665], ["C", 0.3332, 0.9975, 0.5658], ["C", 0.1664, 0.1661, 0.5644], ["C", 0.3339, 0.4996, 0.5666], ["C", 0.4987, 0.8316, 0.5656], ["C", 0.4976, 0.3314, 0.5673], ["C", 0.6671, 0.6644, 0.5632], ["C", 0.8327, 0.9989, 0.5639], ["C", 0.6638, 0.1657, 0.5659], ["C", 0.8321, 0.4967, 0.5657], ["C", 0.9996, 0.832, 0.564], ["C", 0.9996, 0.3315, 0.5632], ["Si", 0.1667, 0.6665, 0.5258], ["Si", 0.3335, 0.9994, 0.5255], ["Si", 0.167, 0.1669, 0.5248], ["Si", 0.3338, 0.5003, 0.5259], ["Si", 0.499, 0.8327, 0.5255], ["Si", 0.4992, 0.3328, 0.5259], ["Si", 0.6663, 0.6659, 0.5243], ["Si", 0.8335, 0.9999, 0.5243], ["Si", 0.6656, 0.1666, 0.5254], ["Si", 0.8329, 0.4989, 0.5253], ["Si", 1.0, 0.8329, 0.5246], ["Si", 0.0002, 0.3333, 0.5243], ["C", 0.1667, 0.5, 0.512], ["C", 0.3333, 0.8333, 0.512], ["C", 0.1667, 1.0, 0.512], ["C", 0.3333, 0.3333, 0.512], ["C", 0.5, 0.6667, 0.512], ["C", 0.5, 0.1667, 0.512], ["C", 0.6667, 0.5, 0.512], ["C", 0.8333, 0.8333, 0.512], ["C", 0.6667, 1.0, 0.512], ["C", 0.8333, 0.3333, 0.512], ["C", 0.0, 0.6667, 0.512], ["C", 0.0, 0.1667, 0.512], ["Si", 0.1667, 0.5, 0.472], ["Si", 0.3333, 0.8333, 0.472], ["Si", 0.1667, 1.0, 0.472], ["Si", 0.3333, 0.3333, 0.472], ["Si", 0.5, 0.6667, 0.472], ["Si", 0.5, 0.1667, 0.472], ["Si", 0.6667, 0.5, 0.472], ["Si", 0.8333, 0.8333, 0.472], ["Si", 0.6667, 1.0, 0.472], ["Si", 0.8333, 0.3333, 0.472], ["Si", 0.0, 0.6667, 0.472], ["Si", 0.0, 0.1667, 0.472], ["C", 0.1667, 0.6667, 0.4587], ["C", 0.3333, 0.0, 0.4587], ["C", 0.1667, 0.1667, 0.4587], ["C", 0.3333, 0.5, 0.4587], ["C", 0.5, 0.8333, 0.4587], ["C", 0.5, 0.3333, 0.4587], ["C", 0.6667, 0.6667, 0.4587], ["C", 0.8333, 0.0, 0.4587], ["C", 0.6667, 0.1667, 0.4587], ["C", 0.8333, 0.5, 0.4587], ["C", 0.0, 0.8333, 0.4587], ["C", 0.0, 0.3333, 0.4587], ["Si", 0.1667, 0.6667, 0.4189], ["Si", 0.3333, 0.0, 0.4189], ["Si", 0.1667, 0.1667, 0.4189], ["Si", 0.3333, 0.5, 0.4189], ["Si", 0.5, 0.8333, 0.4189], ["Si", 0.5, 0.3333, 0.4189], ["Si", 0.6667, 0.6667, 0.4189], ["Si", 0.8333, 0.0, 0.4189], ["Si", 0.6667, 0.1667, 0.4189], ["Si", 0.8333, 0.5, 0.4189], ["Si", 0.0, 0.8333, 0.4189], ["Si", 0.0, 0.3333, 0.4189], ["C", 1.0, 0.5, 0.4057], ["C", 0.1667, 0.8333, 0.4057], ["C", 0.0, 0.0, 0.4057], ["C", 0.1667, 0.3333, 0.4057], ["C", 0.3333, 0.6667, 0.4057], ["C", 0.3333, 0.1667, 0.4057], ["C", 0.5, 0.5, 0.4057], ["C", 0.6667, 0.8333, 0.4057], ["C", 0.5, 1.0, 0.4057], ["C", 0.6667, 0.3333, 0.4057], ["C", 0.8333, 0.6667, 0.4057], ["C", 0.8333, 0.1667, 0.4057], ["Si", 1.0, 0.5, 0.3658], ["Si", 0.1667, 0.8333, 0.3658], ["Si", 0.0, 0.0, 0.3658], ["Si", 0.1667, 0.3333, 0.3658], ["Si", 0.3333, 0.6667, 0.3658], ["Si", 0.3333, 0.1667, 0.3658], ["Si", 0.5, 0.5, 0.3658], ["Si", 0.6667, 0.8333, 0.3658], ["Si", 0.5, 1.0, 0.3658], ["Si", 0.6667, 0.3333, 0.3658], ["Si", 0.8333, 0.6667, 0.3658], ["Si", 0.8333, 0.1667, 0.3658], ["C", 0.1667, 0.6667, 0.3524], ["C", 0.3333, 0.0, 0.3524], ["C", 0.1667, 0.1667, 0.3524], ["C", 0.3333, 0.5, 0.3524], ["C", 0.5, 0.8333, 0.3524], ["C", 0.5, 0.3333, 0.3524], ["C", 0.6667, 0.6667, 0.3524], ["C", 0.8333, 0.0, 0.3524], ["C", 0.6667, 0.1667, 0.3524], ["C", 0.8333, 0.5, 0.3524], ["C", 0.0, 0.8333, 0.3524], ["C", 0.0, 0.3333, 0.3524], ["H", 0.1667, 0.6667, 0.3299], ["H", 0.3333, 0.0, 0.3299], ["H", 0.1667, 0.1667, 0.3299], ["H", 0.3333, 0.5, 0.3299], ["H", 0.5, 0.8333, 0.3299], ["H", 0.5, 0.3333, 0.3299], ["H", 0.6667, 0.6667, 0.3299], ["H", 0.8333, 0.0, 0.3299], ["H", 0.6667, 0.1667, 0.3299], ["H", 0.8333, 0.5, 0.3299], ["H", 0.0, 0.8333, 0.3299], ["H", 0.0, 0.3333, 0.3299], ["Si", 0.0019, 0.5037, 0.9998], ["Si", 0.1729, 0.8354, 0.9992], ["Si", 0.994, 0.9921, 0.9993], ["Si", 0.1682, 0.3371, 0.0012], ["Si", 0.3348, 0.6699, 0.0005], ["Si", 0.333, 0.1731, 0.9989], ["Si", 0.5009, 0.5029, 0.0015], ["Si", 0.6665, 0.8331, 0.0009], ["Si", 0.5019, 0.0005, 0.0006], ["Si", 0.6636, 0.3331, 0.9998], ["Si", 0.8325, 0.6662, 0.0005], ["Si", 0.8426, 0.1675, 0.9986], ["C", 0.1673, 0.6678, 0.0136], ["C", 0.3357, 0.0065, 0.0126], ["C", 0.1624, 0.1644, 0.0122], ["C", 0.3343, 0.5031, 0.0141], ["C", 0.5018, 0.8344, 0.0141], ["C", 0.4999, 0.3345, 0.0137], ["C", 0.6669, 0.6669, 0.0142], ["C", 0.8337, 0.0004, 0.0136], ["C", 0.6721, 0.1686, 0.0114], ["C", 0.8322, 0.499, 0.0125], ["C", 0.0034, 0.8318, 0.0129], ["C", 0.0017, 0.3365, 0.0129], ["Si", 0.1665, 0.6668, 0.053], ["Si", 0.3333, 0.0016, 0.0526], ["Si", 0.1654, 0.1653, 0.0526], ["Si", 0.3334, 0.5011, 0.0534], ["Si", 0.5004, 0.8332, 0.0533], ["Si", 0.4998, 0.3331, 0.0531], ["Si", 0.6663, 0.6664, 0.0534], ["Si", 0.8333, 0.0003, 0.053], ["Si", 0.6681, 0.1668, 0.0523], ["Si", 0.833, 0.4999, 0.0527], ["Si", 0.0012, 0.8331, 0.0527], ["Si", 0.0002, 0.3338, 0.0529], ["C", 0.1667, 0.5, 0.0663], ["C", 0.3333, 0.8333, 0.0663], ["C", 0.1667, 1.0, 0.0663], ["C", 0.3333, 0.3333, 0.0663], ["C", 0.5, 0.6667, 0.0663], ["C", 0.5, 0.1667, 0.0663], ["C", 0.6667, 0.5, 0.0663], ["C", 0.8333, 0.8333, 0.0663], ["C", 0.6667, 1.0, 0.0663], ["C", 0.8333, 0.3333, 0.0663], ["C", 0.0, 0.6667, 0.0663], ["C", 0.0, 0.1667, 0.0663], ["Si", 0.1667, 0.5, 0.1063], ["Si", 0.3333, 0.8333, 0.1063], ["Si", 0.1667, 1.0, 0.1063], ["Si", 0.3333, 0.3333, 0.1063], ["Si", 0.5, 0.6667, 0.1063], ["Si", 0.5, 0.1667, 0.1063], ["Si", 0.6667, 0.5, 0.1063], ["Si", 0.8333, 0.8333, 0.1063], ["Si", 0.6667, 1.0, 0.1063], ["Si", 0.8333, 0.3333, 0.1063], ["Si", 0.0, 0.6667, 0.1063], ["Si", 0.0, 0.1667, 0.1063], ["C", 0.1667, 0.6667, 0.1196], ["C", 0.3333, 0.0, 0.1196], ["C", 0.1667, 0.1667, 0.1196], ["C", 0.3333, 0.5, 0.1196], ["C", 0.5, 0.8333, 0.1196], ["C", 0.5, 0.3333, 0.1196], ["C", 0.6667, 0.6667, 0.1196], ["C", 0.8333, 0.0, 0.1196], ["C", 0.6667, 0.1667, 0.1196], ["C", 0.8333, 0.5, 0.1196], ["C", 0.0, 0.8333, 0.1196], ["C", 0.0, 0.3333, 0.1196], ["Si", 0.1667, 0.6667, 0.1594], ["Si", 0.3333, 0.0, 0.1594], ["Si", 0.1667, 0.1667, 0.1594], ["Si", 0.3333, 0.5, 0.1594], ["Si", 0.5, 0.8333, 0.1594], ["Si", 0.5, 0.3333, 0.1594], ["Si", 0.6667, 0.6667, 0.1594], ["Si", 0.8333, 0.0, 0.1594], ["Si", 0.6667, 0.1667, 0.1594], ["Si", 0.8333, 0.5, 0.1594], ["Si", 0.0, 0.8333, 0.1594], ["Si", 0.0, 0.3333, 0.1594], ["C", 1.0, 0.5, 0.1726], ["C", 0.1667, 0.8333, 0.1726], ["C", 0.0, 0.0, 0.1726], ["C", 0.1667, 0.3333, 0.1726], ["C", 0.3333, 0.6667, 0.1726], ["C", 0.3333, 0.1667, 0.1726], ["C", 0.5, 0.5, 0.1726], ["C", 0.6667, 0.8333, 0.1726], ["C", 0.5, 1.0, 0.1726], ["C", 0.6667, 0.3333, 0.1726], ["C", 0.8333, 0.6667, 0.1726], ["C", 0.8333, 0.1667, 0.1726], ["Si", 1.0, 0.5, 0.2125], ["Si", 0.1667, 0.8333, 0.2125], ["Si", 0.0, 0.0, 0.2125], ["Si", 0.1667, 0.3333, 0.2125], ["Si", 0.3333, 0.6667, 0.2125], ["Si", 0.3333, 0.1667, 0.2125], ["Si", 0.5, 0.5, 0.2125], ["Si", 0.6667, 0.8333, 0.2125], ["Si", 0.5, 1.0, 0.2125], ["Si", 0.6667, 0.3333, 0.2125], ["Si", 0.8333, 0.6667, 0.2125], ["Si", 0.8333, 0.1667, 0.2125], ["C", 0.1667, 0.6667, 0.2258], ["C", 0.3333, 0.0, 0.2258], ["C", 0.1667, 0.1667, 0.2258], ["C", 0.3333, 0.5, 0.2258], ["C", 0.5, 0.8333, 0.2258], ["C", 0.5, 0.3333, 0.2258], ["C", 0.6667, 0.6667, 0.2258], ["C", 0.8333, 0.0, 0.2258], ["C", 0.6667, 0.1667, 0.2258], ["C", 0.8333, 0.5, 0.2258], ["C", 0.0, 0.8333, 0.2258], ["C", 0.0, 0.3333, 0.2258], ["H", 0.1667, 0.6667, 0.2484], ["H", 0.3333, 0.0, 0.2484], ["H", 0.1667, 0.1667, 0.2484], ["H", 0.3333, 0.5, 0.2484], ["H", 0.5, 0.8333, 0.2484], ["H", 0.5, 0.3333, 0.2484], ["H", 0.6667, 0.6667, 0.2484], ["H", 0.8333, 0.0, 0.2484], ["H", 0.6667, 0.1667, 0.2484], ["H", 0.8333, 0.5, 0.2484], ["H", 0.0, 0.8333, 0.2484], ["H", 0.0, 0.3333, 0.2484], ["Si", 0.7039, 0.1317, 0.8986], ["Si", 0.6183, 0.4291, 0.7783], ["O", 0.2028, 0.9197, 0.814], ["O", 0.6277, 0.92, 0.6544], ["Si", 0.8122, 0.8126, 0.9518], ["Si", 0.9346, 0.3983, 0.6764], ["O", 0.6436, 0.5786, 0.7628], ["O", 0.5125, 0.2879, 0.7589], ["O", 0.5588, 0.3657, 0.9113], ["Si", 0.0822, 0.9552, 0.8005], ["O", 0.8185, 0.0956, 0.9119], ["Si", 0.3343, 0.3587, 0.9532], ["O", 0.8233, 0.8694, 0.8474], ["O", 0.6178, 0.1672, 0.9217], ["O", 0.8189, 0.4502, 0.9238], ["O", 0.9818, 0.1395, 0.7524], ["O", 0.0734, 0.9081, 0.8972], ["O", 0.3394, 0.6913, 0.9663], ["Si", 0.1488, 0.9922, 0.6245], ["O", 0.339, 0.3918, 0.9196], ["Ca", 0.0038, 0.7065, 0.6657], ["O", 0.0468, 0.7046, 0.8528], ["O", 0.0439, 0.1126, 0.8705], ["O", 0.8049, 0.4323, 0.6644], ["O", 0.8862, 0.3046, 0.7059], ["O", 0.6634, 0.3381, 0.6149], ["O", 0.0638, 0.627, 0.7989], ["O", 0.3316, 0.6694, 0.6151], ["O", 0.0116, 0.9974, 0.6109], ["Si", 0.3508, 0.8388, 0.9518], ["O", 0.1376, 0.3222, 0.612], ["O", 0.6314, 0.1653, 0.8321], ["O", 0.9919, 0.4636, 0.6123], ["O", 0.2069, 0.2187, 0.6718], ["O", 0.6923, 0.4386, 0.8514], ["Si", 0.1105, 0.0704, 0.8985], ["O", 0.3324, 0.2096, 0.9642], ["O", 0.5325, 0.401, 0.8081], ["O", 0.0716, 0.6351, 0.9129], ["O", 0.7837, 0.2775, 0.8778], ["Si", 0.9534, 0.1948, 0.9332], ["O", 0.8363, 0.1077, 0.8369], ["O", 0.5077, 0.3294, 0.6601], ["Si", 0.4061, 0.3276, 0.8972], ["O", 0.762, 0.1936, 0.7541], ["O", 0.2975, 0.1337, 0.6136], ["Si", 0.3289, 0.9043, 0.7009], ["O", 0.8785, 0.1718, 0.9644], ["O", 0.6516, 0.7993, 0.6989], ["O", 0.9599, 0.9551, 0.9656], ["O", 0.0127, 0.3607, 0.9233], ["Si", 0.559, 0.4608, 0.8408], ["Si", 0.5692, 0.8545, 0.7197], ["Ca", 0.3104, 0.6305, 0.6611], ["O", 0.2042, 0.8392, 0.9651], ["O", 0.9512, 0.7873, 0.8049], ["Ca", 0.2262, 0.8242, 0.8883], ["O", 0.8493, 0.8497, 0.7457], ["O", 0.5389, 0.5365, 0.6134], ["O", 0.2884, 0.1591, 0.8938], ["O", 0.4031, 0.3028, 0.7104], ["Si", 0.6874, 0.6829, 0.623], ["O", 0.1604, 0.8172, 0.6993], ["O", 0.6577, 0.0291, 0.7127], ["Si", 0.4765, 0.2249, 0.7269], ["O", 0.3767, 0.8535, 0.9194], ["O", 0.7804, 0.4462, 0.7821], ["Si", 0.6981, 0.7509, 0.7635], ["O", 0.6841, 0.8209, 0.6096], ["O", 0.8883, 0.3975, 0.8284], ["O", 0.1082, 0.9608, 0.6579], ["O", 0.0767, 0.5516, 0.6769], ["O", 0.8241, 0.6681, 0.6113], ["O", 0.3921, 0.9324, 0.6672], ["Si", 0.7337, 0.8737, 0.6698], ["Si", 0.9268, 0.4674, 0.7979], ["O", 0.8209, 0.6746, 0.9663], ["Si", 0.9423, 0.0421, 0.8443], ["Si", 0.0033, 0.9973, 0.7442], ["Si", 0.6458, 0.3202, 0.6489], ["O", 0.1888, 0.3499, 0.9665], ["O", 0.4996, 0.9951, 0.6142], ["Si", 0.9888, 0.4955, 0.9317], ["O", 0.3957, 0.4971, 0.6744], ["O", 0.7963, 0.7898, 0.9192], ["Si", 0.7459, 0.3199, 0.8481], ["O", 0.5935, 0.6257, 0.8374], ["O", 0.7341, 0.7332, 0.6554], ["O", 0.4805, 0.4916, 0.967], ["O", 0.9961, 0.3751, 0.781], ["O", 0.4886, 0.9805, 0.9669], ["O", 0.0428, 0.0664, 0.816], ["O", 0.6789, 0.8253, 0.9667], ["Si", 0.5369, 0.0011, 0.6474], ["O", 0.6338, 0.1672, 0.6571], ["O", 0.069, 0.1428, 0.9246], ["Si", 0.6607, 0.0358, 0.8434], ["Si", 0.0678, 0.7487, 0.8212], ["Si", 0.6566, 0.3275, 0.932], ["Si", 0.0723, 0.062, 0.6796], ["Si", 0.381, 0.345, 0.6782], ["O", 0.847, 0.1731, 0.6102], ["Si", 0.9181, 0.2323, 0.7638], ["O", 0.391, 0.0504, 0.7209], ["O", 0.9007, 0.0061, 0.6728], ["O", 0.1508, 0.847, 0.6134], ["Si", 0.9888, 0.3143, 0.6228], ["O", 0.0709, 0.0287, 0.713], ["O", 0.4359, 0.3914, 0.8646], ["Ca", 0.8896, 0.6799, 0.8967], ["O", 0.6373, 0.2741, 0.7142], ["O", 0.9664, 0.2955, 0.6561], ["O", 0.1148, 0.0034, 0.7674], ["O", 0.6433, 0.3278, 0.9655], ["Si", 0.73, 0.1974, 0.72], ["O", 0.6078, 0.0053, 0.8758], ["O", 0.4027, 0.8057, 0.712], ["O", 0.5821, 0.7932, 0.7499], ["Si", 0.6789, 0.7913, 0.828], ["O", 0.7233, 0.8104, 0.7949], ["O", 0.5848, 0.8747, 0.8295], ["O", 0.0026, 0.5095, 0.9657]]}, "definitions": "The barrier for holes is the channel's valence edge less the insulator's, and that for electrons is the insulator's conduction edge less the channel's. By our own rule, the glass's valence edge passes over one filled level for every 20 anions, which in oxides usually puts it 0.2 to 0.7 eV under the highest, and with nitrogen can put it further. Its conduction edge passes over up to as many empty levels that are spread over fewer than ten atoms.", "run_times": ["r²SCAN and HSE06 on the channel's crystal (8 atoms): 8 s on 16 vCPUs (Intel Xeon).", "melt, quench and vibrations of the glass with PET-MAD, 6 runs (116 atoms): 1,632 to 4,626 s each on 4 vCPUs (AMD EPYC, Intel Xeon).", "r²SCAN relaxation of the glass in the DFT code, 6 runs (116 atoms): 121 to 606 s each on 16 vCPUs (AMD EPYC, Intel Xeon).", "levels of the glass in the DFT code, once with HSE06 and twice with dielectric-dependent PBE0, 6 runs (116 atoms): 192 to 542 s each on 16 vCPUs (AMD EPYC, Intel Xeon).", "melt and quench of the insulator on the channel with PET-MAD, 10 runs (290 atoms): 1,148 to 2,183 s each on 16 vCPUs (AMD EPYC, Intel Xeon).", "r²SCAN relaxation of the stack in the DFT code, 10 runs (386 atoms): 177 to 336 s each on 16 vCPUs (AMD EPYC, Intel Xeon)."]}